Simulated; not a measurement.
{"formula": "Au6AlSn", "space_group": "C2/m", "property": "electric field gradients and quadrupole couplings", "method": {"name": "r²SCAN", "program": "dft", "known_error": "These runs use's own PAW data, which differ from the ground state's."}, "notes": ["The gradients are for atoms at rest. Vzz is the tensor's principal value of largest size. A coupling is the size of eQVzz/h, for the isotope's tabulated quadrupole moment Q (Stone, IAEA, INDC(NDS)-0833, 2021). A site's number counts its element's sites in the structure's order.", "Spin–orbit coupling is left out, which can move the gradients at and beside Au and Sn. In our tests it moved some heavy elements' by next to nothing, and Bi's in Bi₂Se₃ by over half."], "caution": "Some of these results are doubtful; see the notes after them.", "structure": {"cell": {"a": 7.438, "b": 7.24, "c": 6.568, "beta": 122.63}, "sites": [["Au", "4i", 0.2851, 0, 0.4633], ["Au", "8j", 0.0961, 0.2134, 0.7534], ["Al", "2a", 0, 0, 0], ["Sn", "2b", 0, 0.5, 0]], "relaxed_in": "r²SCAN", "starting_structure": "a calculated one from the Alexandria database"}, "values": {"sites": {"Au1": {"Vzz_1e21_V_per_m2": 11.7, "asymmetry": 0.99, "isotope": "197Au", "quadrupole_coupling_size_MHz": 155, "highest_NQR_line_MHz": 89.1}, "Au2": {"Vzz_1e21_V_per_m2": 14.8, "asymmetry": 0.69, "Vzz_axis": "at 71° to its shortest bond (to Al)", "isotope": "197Au", "quadrupole_coupling_size_MHz": 196, "highest_NQR_line_MHz": 105}, "Al": {"Vzz_1e21_V_per_m2": -3.92, "asymmetry": 0.26, "isotope": "27Al", "quadrupole_coupling_size_MHz": 13.9, "highest_NQR_line_MHz": 4.11}, "Sn": {"Vzz_1e21_V_per_m2": -7.95, "asymmetry": 0.11}}}, "ground_state": {"method": "r²SCAN", "program": "dft", "energy_above_hull_meV_per_atom": 59, "magnetic_order": "none"}, "notes_on_the_results": {"notes": ["By Löwdin's projections in the DFT code, Au1's d orbitals hold 9.73 electrons, and dxy + dx²−y² − (dxz + dyz)/2 − dz² is +0.02, with z along the axis of Vzz; Au2's d orbitals hold 9.69 electrons, and dxy + dx²−y² − (dxz + dyz)/2 − dz² is −0.01, with z along the axis of Vzz. These counts move charge from anions to cations, so they compare only between sites with like neighbours, and to about 0.03 electron. A positive imbalance makes Vzz more positive, but uneven p orbitals, which aren't counted, often outweigh it.", "The gradient at Au1 and Au2 is less sure than the known error says. Those of linear gold(I) were 11 to 38% too small, and those of square-planar gold(III) up to 1.9 mm/s off, most of all where the measured one is near zero.", "At Al and Sn, a coarser mesh of k-points may change the gradient by up to a quarter, or by 0.04 × 10²¹ V/m² where it is small.", "Where the asymmetry is near 1, Vzz's sign and axis say little."]}, "run_times": {"this_property": ["r²SCAN single point with electric field gradients (8 atoms, 2,873 k-points): 83 s on 16 vCPUs (Intel Xeon).", "r²SCAN single point with electric field gradients on a coarser k-mesh as a check (8 atoms, 1,300 k-points): 2.4 min on 4 vCPUs (Intel Xeon).", "r²SCAN single point (8 atoms, 600 k-points): 15 s on 16 vCPUs (Intel Xeon).", "Together these used 36 vCPU-minutes."]}}